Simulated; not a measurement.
{"formula": "Fe2IrAl", "space_group": "F-43m", "property": "orbital make-up of the electronic states", "method": {"name": "r²SCAN, with Löwdin's projections of the states", "program": "our DFT code", "known_error": "In our tests on 61 crystals, our DFT code and VASP agreed within 0.05 eV on a centre and 1 point on a share nine times in ten, but another choice of orbitals often changes a share by 10 to 60% of itself, and typically moves a centre by 0.1 eV, or by 0.3 for an early metal's d and 0.7 for a metal's p."}, "notes": ["Our DFT code projects the states on free atoms' orbitals, made orthogonal by Löwdin's method, and our own script averages over energy, so counts and shares are approximate.", "A shell's centre is the mean energy of the middle 80% of its filled states, over all its element's atoms, and its marks are the means around their 10% and 90% points. Its count includes its share of the bonds, so a formally empty shell has one too.", "Energies are from the Fermi level, and states are counted down to −12 eV, or −17 for Al 3p. A shell may have gaps between its marks, so its centre is a mean and needn't be a level. Weight in a distant band can pull a mark far out, and the centre too.", "Densities of states are of both spins, and are converged to about 5%, except beside narrow peaks and in dips. Those at the Fermi level are averaged over about 0.1 eV, so beside a steep edge they take in its tail.", "The rest of the states lies in shells that aren't named, such as most elements' outer s, or in no orbital, as between the atoms. Most metals' empty p shells aren't projected on, so their neighbours' counts and shares take in part of that weight.", "These states are calculated without spin–orbit coupling, which would split Ir 5d.", "The remaining notes are on the crystal's structure and ground state.", "r²SCAN puts the magnetic metals Cr, Fe and Co too low in energy beside many of their compounds, so one that has been made can seem unstable, most of all where that element is among its competing phases.", "r²SCAN can give a metal moments that are too large, or that the real one lacks, and can choose the wrong order."], "structure": {"cell": {"a": 5.894}, "sites": [["Fe", "4a", 0, 0, 0], ["Fe", "4c", 0.25, 0.25, 0.25], ["Ir", "4b", 0.5, 0.5, 0.5], ["Al", "4d", 0.75, 0.75, 0.75]], "relaxed_in": "r²SCAN", "starting_structure": "a calculated one from the Open Quantum Materials Database"}, "values": {"filled_shells": {"Fe 3d": {"electrons_per_atom": 6.7, "centre_eV": -2.64, "lower_mark_eV": -4.9, "upper_mark_eV": -0.6}, "Ir 5d": {"electrons_per_atom": 8.2, "centre_eV": -3.49, "lower_mark_eV": -5.6, "upper_mark_eV": -1.2}, "Al 3p": {"electrons_per_atom": 2.5, "centre_eV": -4.12, "lower_mark_eV": -7.1, "upper_mark_eV": -1.3}}, "states_at_the_fermi_level_per_eV_per_atom": 0.68, "mean_states_per_eV_per_atom_in_ranges_from_the_fermi_level": {"−1.5 to 0 eV": 0.89, "−0.3 to 0 eV": 0.64, "0 to 0.3 eV": 0.56, "0 to 1.5 eV": 0.46}, "shares_at_the_fermi_level_percent": {"Fe 3d": 66, "Ir 5d": 18, "Al 3p": 6, "the rest": 9}, "states_at_the_fermi_level_per_eV_per_atom_of_its_element": {"Fe 3d": 0.9, "Ir 5d": 0.5, "Al 3p": 0.17}}, "ground_state": {"method": "r²SCAN", "program": "our DFT code", "energy_above_hull_meV_per_atom": 93, "magnetic_order": "ferromagnetic"}, "notes_on_the_results": {"notes": ["Within 1.5 eV of the Fermi level the density of states, per eV and atom and averaged over about 0.1 eV, is highest (1.65) at −1.45 eV. It stays above half of that from −1.73 to −1.12 eV, which reaches beyond those 1.5 eV. Within 1.5 eV of the Fermi level it is lowest (0.18) at +0.80 eV."]}, "run_times": {"this_property": ["Our DFT code, r²SCAN single point with density of states, 2 runs (4 atoms, 19×19×19 k-mesh for the density of states, spin-polarised): 28 s (16×16×16 k-mesh) and 54 s (10×10×10 k-mesh) on 4 vCPUs."]}}